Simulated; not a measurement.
{"formula": "Ag3Cl3F", "space_group": "Cmcm", "property": "plasma frequency and Fermi velocity", "method": {"name": "r²SCAN+rVV10", "program": "The DFT code and BoltzTraP2 26.3.1", "known_error": "In our tests on 28 metals, its plasma frequencies missed the measured ones by 13% in the median and were mostly too high, most of all in the magnets Fe and FeSn, at 1.7 and 2.6 times the measured."}, "notes": ["BoltzTraP2 interpolated the bands from 896 irreducible k-points. The sums over the Fermi surface are at 300 K, without spin–orbit coupling. The plasma frequency is Drude's, unscreened. All electrons are taken to have one mean free path λ, which isn't calculated. Correlations that make electrons heavier are left out.", "These are the figures of the magnetic order that is given, and can change much with that order.", "The remaining notes are on the crystal's structure and ground state.", "Without a U, r²SCAN+rVV10 can turn an insulating oxide or halide with moments into a metal.", "r²SCAN+rVV10 can give a metal moments that are too large, or that the real one lacks, and can choose the wrong order."], "caution": "The crystal's structure or ground state is in some doubt; see the notes after the results.", "values": {"plasma_frequency_eV": 2.63, "rms_fermi_velocity_1e5_m_per_s": 4.06, "resistivity_times_mean_free_path_1e-16_ohm_m2": 30.4, "lowest_plasma_frequency_eV": 0.37, "highest_plasma_frequency_eV": 4.0, "resistivity_times_mean_free_path_along_best_axis_1e-16_ohm_m2": 13.2, "resistivity_times_mean_free_path_along_worst_axis_1e-16_ohm_m2": null, "spin_polarisation_of_current_percent": -19}, "structure": {"cell": {"a": 9.433, "b": 11.666, "c": 5.214}, "sites": [["Ag", "4c", 0, 0.1344, 0.25], ["Ag", "8g", 0.2254, 0.3771, 0.25], ["Cl", "4c", 0, 0.8819, 0.25], ["Cl", "8g", 0.2274, 0.6238, 0.25], ["F", "4c", 0, 0.3407, 0.25]], "relaxed_in": "r²SCAN+rVV10", "starting_structure": "a calculated one from the Alexandria database"}, "ground_state": {"method": "r²SCAN+rVV10", "program": "dft", "energy_above_hull_meV_per_atom": 23, "magnetic_order": "ferromagnetic", "kind_of_order_is_decided_in_this_method": false}, "notes_on_the_results": {"notes": ["The plasma frequency is 4.00 eV along c, 2.16 along a and 0.37 along b, with a root mean square of 2.63.", "The resistivity times λ is 13.2 × 10⁻¹⁶ Ω m² along c, 45.4 along a and 1300 along b, with a harmonic mean of 30.4. A product of over 999 isn't given as a value, since it is only rough, and the k-mesh's noise can make it far too low.", "The mean plasma frequency is 1.68 eV for the majority spin and 2.03 eV for the minority spin, which add in squares. In these sums the two spins have 0.12 and 0.21 states per eV and atom, with root-mean-square velocities of 4.27 and 3.93 × 10⁵ m/s. With one relaxation time, the current's spin polarisation is 19%, in favour of the minority spin.", "The remaining notes are on the crystal's structure and ground state.", "The crystal's relaxation moved far from the starting structure.", "The crystal's strongest bonds, judged by their lengths, formed layers before its relaxation, and now form a three-dimensional network.", "The magnetic order is undecided, since a rougher run with opposed spins, which are slight within the atomic spheres, ended near or below parallel spins and wasn't followed up."]}, "run_times": {"this_property": ["r²SCAN+rVV10 single point with band energies, 9 runs (14 atoms, 336 k-points, spin-polarised): from 29 s (bands at 52 k-points) to 93 s (bands at 299 k-points) on 16 vCPUs (Intel Xeon), summing to 10 min.", "BoltzTraP2, band interpolation and Boltzmann transport, 4 runs (14 atoms, 14 bands): from 6 s (52 irreducible k-points) to 12 s (896 irreducible k-points) on 4 vCPUs (Intel Xeon), summing to 31 s.", "Together these used 2.7 vCPU-hours."]}}